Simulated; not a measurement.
{"formula": "Mg3HfRh4", "space_group": "R-3m", "property": "Bader charges", "method": {"name": "r²SCAN, with Bader's analysis of the density", "program": "our DFT code", "known_error": "In our tests on over 100 crystals, our DFT code's and VASP's mean charges of an element differed by 0.01 e in the median, and by about 0.3 e at most, in perchlorates, where our DFT code's match a calculation with all the electrons."}, "notes": ["Sites are numbered by element in the order of the structure's list, and are given only where an element's atoms differ by 0.05 e or more.", "A Bader charge is not an oxidation state: in a salt it's usually smaller, and in an alloy it also counts how the atoms share the space.", "Our own script averages the atoms' charges, and gives any maximum of the density on a bond between two like atoms of a non-metal or metalloid to those atoms.", "Electrons between the atoms, as in an electride, count as an atom's unless the density has a maximum there.", "The values leave out spin–orbit coupling."], "values": {"mean_charges_e": {"Mg": 1.59, "Hf": 1.65, "Rh": -1.6}, "charges_of_unlike_sites_e": {"Rh1": -1.51, "Rh2": -1.69}, "mean_basin_volumes_Å3": {"Mg": 5.2, "Hf": 12.7, "Rh": 23.6}}, "structure": {"cell": {"a": 4.434, "c": 21.607}, "sites": [["Mg", "3a", 0, 0, 0], ["Mg", "6c", 0, 0, 0.2531], ["Hf", "3b", 0, 0, 0.5], ["Rh", "6c", 0, 0, 0.1255], ["Rh", "6c", 0, 0, 0.3764]], "relaxed_in": "r²SCAN", "starting_structure": "a calculated one from the Alexandria database"}, "ground_state": {"method": "r²SCAN", "program": "our DFT code", "energy_above_hull_meV_per_atom": 0, "magnetic_order": "none"}, "run_times": {"this_property": ["Our DFT code, r²SCAN single point with Bader charges (8 atoms, 864 k-points): 18 s on 4 vCPUs (AMD EPYC)."]}}